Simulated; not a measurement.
{"formula": "SrSc4In5", "space_group": "P4/mmm", "property": "plasma frequency and Fermi velocity", "method": {"name": "r²SCAN", "program": "The DFT code and BoltzTraP2 26.3.1", "known_error": "In our tests on 28 metals, its plasma frequencies missed the measured ones by 13% in the median and were mostly too high, most of all in the magnets Fe and FeSn, at 1.7 and 2.6 times the measured."}, "notes": ["BoltzTraP2 interpolated the bands from 546 irreducible k-points. The sums over the Fermi surface are at 300 K, without spin–orbit coupling. The plasma frequency is Drude's, unscreened. All electrons are taken to have one mean free path λ, which isn't calculated. Correlations that make electrons heavier are left out."], "values": {"plasma_frequency_eV": 2.97, "rms_fermi_velocity_1e5_m_per_s": 3.54, "resistivity_times_mean_free_path_1e-16_ohm_m2": 23.8, "lowest_plasma_frequency_eV": 1.88, "highest_plasma_frequency_eV": 3.38, "resistivity_times_mean_free_path_along_best_axis_1e-16_ohm_m2": 17.7, "resistivity_times_mean_free_path_along_worst_axis_1e-16_ohm_m2": 75.3}, "structure": {"cell": {"a": 3.645, "c": 18.253}, "sites": [["Sr", "1a", 0, 0, 0], ["Sc", "2g", 0, 0, 0.2199], ["Sc", "2g", 0, 0, 0.4068], ["In", "1d", 0.5, 0.5, 0.5], ["In", "2h", 0.5, 0.5, 0.1275], ["In", "2h", 0.5, 0.5, 0.3137]], "relaxed_in": "r²SCAN", "starting_structure": "a calculated one from the Alexandria database"}, "ground_state": {"method": "r²SCAN", "program": "dft", "energy_above_hull_meV_per_atom": 54, "magnetic_order": "none"}, "notes_on_the_results": {"notes": ["The plasma frequency is 3.38 eV in the ab plane and 1.88 along c, with a root mean square of 2.97. On their own k-mesh, these sums have 0.65 states per eV and atom at the Fermi level.", "The resistivity times λ is 17.7 × 10⁻¹⁶ Ω m² in the ab plane and 75.3 along c, with a harmonic mean of 23.8."]}, "run_times": {"this_property": ["r²SCAN single point with band energies (10 atoms, 256 k-points, bands at 45 k-points): 18 s on 4 vCPUs (AMD EPYC).", "r²SCAN single point with band energies, 6 runs (10 atoms, 256 k-points): from 10 s (bands at 108 k-points) to 18 s (bands at 546 k-points) on 16 vCPUs (AMD EPYC), summing to 89 s.", "BoltzTraP2, band interpolation and Boltzmann transport, 4 runs (10 atoms, 11 bands): from 4 s (45 irreducible k-points) to 11 s (546 irreducible k-points) on 4 vCPUs (AMD EPYC), summing to 30 s.", "Together these used 27 vCPU-minutes."]}}